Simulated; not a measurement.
{"formula": "Cs3Cd4F12", "space_group": "Im-3m", "property": "electric field gradients and quadrupole couplings", "method": {"name": "r²SCAN", "program": "dft", "known_error": "In our tests on 74 crystals, 83 quadrupole couplings of various elements lay typically 10% from the measured ones, and within 25% four times in five, though small ones can be far off."}, "notes": ["The gradients are for atoms at rest. Vzz is the tensor's principal value of largest size. A coupling is the size of eQVzz/h, for the isotope's tabulated quadrupole moment Q (Stone, IAEA, INDC(NDS)-0833, 2021)."], "caution": "Some of these results are doubtful; see the notes after them.", "values": {"sites": {"Cs": {"Vzz_1e21_V_per_m2": 0.96, "asymmetry": 0.0, "Vzz_axis": "along ⟨100⟩", "isotope": "133Cs", "quadrupole_coupling_size_MHz": 0.08, "highest_NQR_line_MHz": 0.017}, "Cd": {"Vzz_1e21_V_per_m2": 1.06, "asymmetry": 0.0}, "F": {"Vzz_1e21_V_per_m2": 13.1, "asymmetry": 0.05}}}, "structure": {"cell": {"a": 8.837}, "sites": [["Cs", "6b", 0, 0.5, 0.5], ["Cd", "8c", 0.25, 0.25, 0.25], ["F", "24h", 0, 0.2557, 0.2557]], "relaxed_in": "r²SCAN", "starting_structure": "a calculated one from the Alexandria database"}, "ground_state": {"method": "r²SCAN", "program": "dft", "energy_above_hull_meV_per_atom": 27, "magnetic_order": "none"}, "notes_on_the_results": {"notes": ["Among the atoms of Cs, Vzz lies along 3 different directions.", "At Cd and F, a coarser mesh of k-points may change the gradient by up to a quarter, or by 0.04 × 10²¹ V/m² where it is small.", "The remaining notes are on the crystal's structure and ground state.", "By the formula's charges, its anions' p bands have holes, which r²SCAN tends to spread too far. A real crystal would probably trap those, on single anions or between two, and so have a gap."]}, "run_times": {"this_property": ["r²SCAN single point with electric field gradients (19 atoms, 500 k-points): 10 s on 16 vCPUs (Intel Xeon).", "r²SCAN single point with electric field gradients (19 atoms, 7×7×7 k-mesh): 27 s on 4 vCPUs (Intel Xeon).", "Together these used 4.5 vCPU-minutes."]}}